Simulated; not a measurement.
{"title": "CBr₄(g) → CBr₃* + Br*, at an adatom and the nearest rest atom (bare Ga and bare N) on GaN(000-1)-2×2 with Ga adatoms", "sort": "dissociative adsorption", "process": "epitaxy on GaN from the vapour, or its doping, pretreatment or contamination", "equation": "CBr₄(g) → CBr₃* + Br*", "surface": "GaN(000-1)-2×2 with Ga adatoms: the face that ends in N, with one adatom over a hollow and one rest atom in each 2×2 unit. It is clean. The site is an adatom and the nearest rest atom (Ga and N), which are bare. In the equation, * marks a group on the surface.", "molecules": ["carbon tetrabromide"], "series": [{"series": "dissociative adsorption, as the reaction changes (crystal: GaN; face: (000-1)-2×2 with metal adatoms; cover of the other sites: none; at an adatom and the nearest rest atom (bare Ga and bare N))", "what_changes": "the reaction", "here": "CBr₄(g) → CBr₃* + Br*"}, {"series": "dissociative adsorption, as the face changes (reaction: CBr₄(g) → CBr₃* + Br*; crystal: GaN; cover of the other sites: none)", "what_changes": "the face", "here": "(000-1)-2×2 with metal adatoms, at an adatom and the nearest rest atom (bare Ga and bare N)"}, {"series": "dissociative adsorption, as the crystal changes (reaction: CBr₄(g) → CBr₃* + Br*; face: (000-1)-2×2 with metal adatoms; cover of the other sites: none; site: an adatom and the nearest rest atom)", "what_changes": "the crystal", "here": "GaN, at an adatom and the nearest rest atom (bare Ga and bare N)"}], "method": {"slab": "The slab has 8 atomic layers, and was built at the bulk's r²SCAN+rVV10 lattice constants. Its lowest two layers are held, as is the underside's ending of H on three dangling bonds in four and NH₃ on the fourth. The top's reconstruction and cover were chosen, and weren't tested against others. For this record DFT relaxed all but the 45 held atoms of the slab's 120 (Ga₅₁N₅₁H₁₈), in a periodic cell of 11.01 by 11.01 Å at 120° (1.05 nm²) that is 30 Å high.", "dft": "Plane-wave PAW DFT in our DFT code, with a cutoff of 510 eV (around which the plane waves fade out), a 2×2 mesh of k-points shifted from Γ by 0.5 and 0.5 of a step, Gaussian smearing of 0.02 eV and a dipole correction. Each gas is one molecule in a box, at the same cutoff. Structures were converged on r²SCAN+rVV10's own forces, to 0.03 eV/Å unless a doubt says otherwise, by our optimiser, in which a learned potential only chooses the next point. Each energy is then a single point with a search for lower electronic states, magnetic ones included. The values in HSE06-D3(BJ), rev-vdW-DF2 and RPBE are such single points on r²SCAN+rVV10's structures, and not those methods' own minima or saddles. RPBE has no dispersion term, so can put a state that dispersion binds, as it does a large adsorbed molecule, far too high.", "search": "Paths were searched with the potential PET-MAD (PET-MAD-S 1.6, learned from r²SCAN without spin), with D3(BJ) added. From 2 choices of reacting atoms it relaxed 282 poses with the bonds half made, tried to climb from 2 of them to saddles, and drove the bonds from 78 other starts, and found 10 paths, repeats included. The choices were of these sorts: CBr₃ goes to the Ga adatom and Br to the N rest atom; CBr₃ goes to the N rest atom and Br to the Ga adatom. One of the lowest paths was then tried in DFT. A path, or another reaction altogether, may exist.", "zero_point_terms": "They are harmonic, from the vibrations of 13 atoms at and around the reacting bonds, with all the others held. Each is for r²SCAN+rVV10's own states, and needn't suit a method whose value is between others.", "warnings": "The optimiser's points go through the program's interface for dynamics, which can warn of a trajectory's energy whenever the search jumps to an unrelated structure. A real change of electronic state at a given structure shows against its single point, and is then listed as a doubt."}, "known_errors": ["This sort of step missed our check against measurements. Against 3 measured activation energies of hydrides' and HCl's sticking on Si(001) and Ge(001), with zero-point terms added and the lowest of our mechanisms for each, r²SCAN+rVV10 was off by 0.33 eV on average (98% of their mean size), and too low in each. On the same structures the error was 0.26 eV (77%) in HSE06-D3(BJ), 0.21 eV (62%) in rev-vdW-DF2, 0.19 eV (57%) in RPBE. An apparent activation energy of sticking is only a rough measure of the saddle's energy from the gas.", "In 94 random steps of this kind, a second search with two to four times the tries found a path more than 0.1 eV lower, or one with no barrier, in 6, where barriers averaged 1.0 eV. Six slower ones hadn't ended, and neither search can find a mechanism that wasn't among its routes.", "On our structures, mostly of non-metals, VASP's single points repeated 133 of r²SCAN+rVV10's barriers to 0.008 eV on average (1% of their mean size), and 159 reaction energies to 0.012 eV (1%). A finer k-mesh moved such values by under 0.01 eV on average (under 1%), and by 0.17 eV at most.", "Energies are electronic ones, extrapolated to no smearing, with no zero-point, thermal or entropy terms and no spin–orbit coupling. They hold for this slab and coverage, and the slab's size wasn't varied for this case."], "doubts": ["Some of these results are doubtful; see the notes after them."], "reacting_bonds": {"where_the_product's_search_began": "CBr₃ goes to the Ga adatom and Br to the N rest atom", "bonds_to_form": ["C121–Ga119", "Br122–N4"], "bonds_to_break": ["C121–Br122"]}, "outcome": "No path for this step was found, so the barrier is unknown. One search ended thus: “The search hadn't ended after 540 DFT calculations.” The product is the lowest that a separate search with the potential found, relaxed by DFT.", "values": [{"quantity": "barrier", "definition": "No path was found.", "eV": null}, {"quantity": "adsorption energy", "definition": "The energy of the adsorbed complex less that of the reactants apart. It's negative where the gas binds, before it reacts. Only places near the reacting sites were searched.", "eV": {"r²SCAN+rVV10": -0.91, "HSE06-D3(BJ)": -1.06, "rev-vdW-DF2": -0.7, "RPBE": 0.23}, "agreement": "The slab's 3 methods with dispersion agree on the sign, and span 0.36 eV, or 40% of r²SCAN+rVV10's value. RPBE, without dispersion, has the opposite sign to r²SCAN+rVV10.", "zero_point_term_to_add_eV": {"r²SCAN+rVV10": 0.01}}, {"quantity": "reaction energy", "definition": "The energy of the surface after the step less that of the reactants apart. It's negative where the step releases energy.", "eV": {"r²SCAN+rVV10": -2.56, "HSE06-D3(BJ)": -2.94, "rev-vdW-DF2": -2.28, "RPBE": -1.41}, "agreement": "The slab's 3 methods with dispersion agree on the sign, and span 0.66 eV, or 26% of r²SCAN+rVV10's value. RPBE, without dispersion, has the same sign as r²SCAN+rVV10.", "zero_point_term_to_add_eV": {"r²SCAN+rVV10": 0.02}}], "states": {"about": "All of these are r²SCAN+rVV10's, unless a key names another method. An atom's number is its place in the cell, and a bonded neighbour is any atom within about 1.3 times the sum of the covalent radii, which at a saddle can be a mere contact. Energies count from the surface before the step, with any arriving gas far away. A slab's gap and edges are those of the whole thin slab at its k-points, surface states and underside included, so they aren't the material's own. Those points omit Γ, so they can overstate even the slab's gap, and serve only to compare states. Where a molecule has no bound empty level, its LUMO is a state of its box. The dipole is the whole cell's, and is positive where its positive end is on top.", "in_order": [{"state": "the surface before the step", "is": "a minimum", "bonded_neighbours_Å": {"N4": "Ga16 1.85, Ga13 1.85, Ga18 1.85", "Ga119": "N5 1.95, N8 1.95, N10 1.95"}, "bader_charges_e": {"N4": -1.61, "Ga119": 1.39}, "gap_eV": {"r²SCAN+rVV10": 1.22, "HSE06-D3(BJ)": 1.92}, "band_edges_from_the_vacuum_eV": {"r²SCAN+rVV10": {"highest_filled": -5.01, "lowest_empty": -3.78}, "HSE06-D3(BJ)": {"highest_filled": -5.23, "lowest_empty": -3.3}}, "dipole_e_Å": -0.21}, {"state": "the arriving gas", "is": "a molecule of CBr₄", "lengths_Å": {"C121–Br122": 1.94}, "bonded_neighbours_Å": {"C121": "Br122 1.94, Br123 1.94, Br125 1.94, Br124 1.94", "Br122": "C121 1.94"}, "bader_charges_e": {"C121": -0.02, "Br122": 0.01}, "homo_lumo_gap_eV": {"r²SCAN+rVV10": 3.76, "HSE06-D3(BJ)": 4.81}}, {"state": "the adsorbed complex", "is": "a minimum off the path, the lowest that was found with the gas whole, which may lie at another site", "energy_eV": -0.91, "lengths_Å": {"C121–Br122": 2.1, "Br122–Ga119": 2.57, "Br124–Ga118": 3.55}, "bonded_neighbours_Å": {"Ga118": "N3 1.95, N2 1.95, N6 1.96", "Ga119": "N10 1.96, N5 1.97, N8 1.97, Br122 2.57", "C121": "Br123 1.91, Br124 1.91, Br125 1.93, Br122 2.10", "Br122": "C121 2.10, Ga119 2.57", "Br124": "C121 1.91"}, "bader_charges_e": {"Ga118": 1.37, "Ga119": 1.52, "C121": -0.03, "Br122": -0.11, "Br124": 0.08, "sum over the atoms from the gas": 0.04}, "gap_eV": {"r²SCAN+rVV10": 0.42, "HSE06-D3(BJ)": 1.15}, "dipole_e_Å": 0.09, "other_bonds_since_the_reactants": "Ga119–Br122 formed"}, {"state": "the surface after the step", "is": "a minimum", "energy_eV": -2.56, "lengths_Å": {"C121–Ga119": 1.99, "Br122–N4": 1.92, "C121–Br122": 4.04}, "bonded_neighbours_Å": {"N4": "Br122 1.92, Ga13 1.94, Ga16 1.94, Ga18 1.96", "Ga119": "C121 1.99, N10 2.03, N8 2.05, N5 2.06", "C121": "Br125 1.96, Br123 1.96, Br124 1.96, Ga119 1.99", "Br122": "N4 1.92"}, "bader_charges_e": {"N4": -1.28, "Ga119": 1.59, "C121": -0.3, "Br122": 0.08, "sum over the atoms from the gas": -0.45}, "gap_eV": {"r²SCAN+rVV10": 1.11, "HSE06-D3(BJ)": 1.86}, "band_edges_from_the_vacuum_eV": {"r²SCAN+rVV10": {"highest_filled": -5.7, "lowest_empty": -4.59}, "HSE06-D3(BJ)": {"highest_filled": -6.07, "lowest_empty": -4.21}}, "dipole_e_Å": -0.69}]}, "structures": {"about": "Positions in Å of the reacting groups and the atoms that hold them, with the vacuum along +z. The slab is periodic in its plane, so two bonded atoms may be printed a cell apart. The minima and saddles are r²SCAN+rVV10's.", "the surface before the step": "N4 4.59 1.59 16.64; N5 1.89 3.28 16.72; N8 4.47 4.76 16.72; N10 1.89 6.25 16.72; Ga13 3.73 0.11 15.95; Ga16 6.30 1.59 15.95; Ga18 3.73 3.07 15.95; Ga119 2.75 4.76 17.66", "the surface after the step": "N4 4.58 1.60 16.56; N5 1.91 3.29 16.75; N8 4.45 4.76 16.75; N10 1.90 6.23 16.73; Ga13 3.68 0.01 15.91; Ga16 6.40 1.59 15.91; Ga18 3.65 3.21 15.93; Ga119 2.74 4.79 17.88; C121 2.68 4.90 19.87; Br122 4.57 1.61 18.48; Br123 4.50 4.96 20.58; Br124 1.73 6.53 20.39; Br125 1.74 3.35 20.60"}, "notes_on_the_results": {"doubts": ["One of the potential's lowest adsorbed complexes reacted as DFT relaxed it, by this step or another, so there may be a way with no barrier, or a deeper well before the saddle."]}, "run_times": ["relaxations with the learned potential PET-MAD and D3(BJ) (120 atoms): 26 s on 8 vCPUs (Intel Xeon).", "search for the step's paths with the learned potential PET-MAD and D3(BJ), 2 runs (125 atoms): 8,252 to 14,625 s each on 16 vCPUs (AMD EPYC).", "r²SCAN+rVV10 relaxation in our DFT code, with the learned potential PET-MAD choosing the steps, 7 runs (120 to 125 atoms): 72 to 5,263 s each on 16 vCPUs (AMD EPYC, Intel Xeon).", "r²SCAN+rVV10 single point in our DFT code, with a search for lower electronic states, 7 runs (120 to 125 atoms): 172 to 1,811 s each on 16 vCPUs (AMD EPYC, Intel Xeon, Intel Xeon 6975P-C).", "r²SCAN+rVV10 relaxation of a molecule in our DFT code, with the learned potential PET-MAD choosing the steps (5 atoms): 15 s on 8 vCPUs (AMD EPYC).", "r²SCAN+rVV10 single point of a molecule in our DFT code, with a search for lower electronic states (5 atoms): 13 s on 8 vCPUs (AMD EPYC).", "r²SCAN+rVV10 search for saddles and their ends in our DFT code, with the learned potential PET-MAD choosing the steps, 2 runs (125 atoms): 28,372 to 28,767 s each on 16 vCPUs (Intel Xeon).", "search for the lowest product with the learned potential PET-MAD and D3(BJ) (125 atoms): 349 s on 16 vCPUs (AMD EPYC).", "rev-vdW-DF2 single point of a molecule in our DFT code, with a search for lower electronic states (5 atoms): 54 s on 8 vCPUs (Intel Xeon).", "RPBE single point of a molecule in our DFT code, with a search for lower electronic states (5 atoms): 26 s on 8 vCPUs (Intel Xeon).", "HSE06-D3(BJ) single point of a molecule in our DFT code, with a search for lower electronic states (5 atoms): 25 s on 8 vCPUs (AMD EPYC 9755).", "rev-vdW-DF2 single point in our DFT code, with a search for lower electronic states, 3 runs (120 to 125 atoms): 134 to 253 s each on 16 vCPUs (AMD EPYC, Intel Xeon).", "RPBE single point in our DFT code, with a search for lower electronic states, 3 runs (120 to 125 atoms): 92 to 269 s each on 16 vCPUs (AMD EPYC, Intel Xeon).", "HSE06-D3(BJ) single point in our DFT code, with a search for lower electronic states, 3 runs (120 to 125 atoms): 26 to 28 s each on one H100.", "r²SCAN+rVV10 force constants by finite differences in our DFT code, 3 runs (120 to 125 atoms): 533 to 2,415 s each on 16 vCPUs (AMD EPYC, Intel Xeon).", "r²SCAN+rVV10 force constants by finite differences in our DFT code (5 atoms): 112 s on 8 vCPUs (AMD EPYC 9755)."]}